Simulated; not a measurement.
{"molecule": "Ru(CO)3(CNMe)", "what": "How tricarbonyl(methyl isocyanide)ruthenium ionises, takes up an electron and breaks into ions, in the gas", "formula": "C5H3NO3Ru", "ligands": {"CO": "carbonyl", "CNMe": "methyl isocyanide"}, "about": "Each species is calculated as one molecule in vacuum, in its lowest form found. Molecules are chosen to fill series, and some have never been made.", "series": ["The ions of M(CO)3(CNMe), in the gas", "The ions of Ru(CO)3L (L neutral), in the gas", "The ions of Ru(CO)ₙ(CNMe), in the gas", "Ions by the loss of CO from M(CO)3(CNMe), in the gas", "Ions by the loss of CO from Ru(CO)3L (L neutral), in the gas", "Ions by the loss of CO from Ru(CO)ₙ(CNMe), in the gas", "Ions by the loss of CNMe from M(CO)3(CNMe), in the gas", "Ions by the loss of L from Ru(CO)3L (L neutral), in the gas", "Ions by the loss of CNMe from Ru(CO)ₙ(CNMe), in the gas"], "method": {"program": "PySCF 2.15.1, with density fitting. Our own code converges most of its orbitals, by direct minimisation, moves the atoms, and does some of its sums in a faster order.", "structures": "Relaxed in ωB97X-D3(BJ) and def2-TZVP (def2-SVP on C and H past 12 atoms), with core potentials beyond Kr, and with diffuse s and p functions for an anion. Differences of its forces gave the harmonic vibrations. Hirshfeld's charges and spins rest on spherical, spin-restricted Hartree–Fock atoms in their ground configurations, with fractional fillings.", "search": "A neutral's shapes, conformers and spins were searched with the learned potential OrbMol-v2, and then with DFT. Each ion was relaxed in its likely spins, first in def2-SVP, from the neutral's structure, from forms that the potential proposed and, with up to 8 atoms, from stretched and bent ones. It's the lowest form that any start reached, even if its bonds changed. Other isomers weren't searched for, and may lie lower.", "energies": "Differences of single points on those structures, with all electrons and scalar relativity (X2C), in x2c-TZVPPall with diffuse s, p and d functions (on H, x2c-TZVPall with a diffuse s). Each electronic state is the lowest found in ωB97X-D3(BJ), and the other methods start from it. Open shells are unrestricted, and so is a singlet where that was found to lower it. The main method is ωB97M-V, whose VV10 term is added after convergence, and B2GP-PLYP is a double hybrid. Each species has the spin that is lowest in ωB97M-V, unless all three other functionals put another lower. PBE0, and r²SCAN more so, tend to spread a hole or an extra electron too widely, which makes such ions too stable. An anion counts only if it holds its electron, in ωB97M-V and at its own structure, since the energy of one that doesn't depends on the basis.", "shared_terms": "Every method's value includes the same spin–orbit shift, from two-component X2C with Boettger's screening, in a split-valence basis, with 30% exact and 70% non-collinear Slater exchange, whose spin part is scaled where a transition metal's spin would otherwise change. In tests that scaling itself lowered a state by up to 0.14 eV (2% of an ionisation energy), and which states had it isn't recorded. The shift can also miss much of a degenerate level's lowering, which matters most in small radicals of heavy metals. Adiabatic values and thresholds are for 0 K, with the same unscaled zero-point energies. Vertical ones have none. An affinity is positive where the anion lies below the neutral.", "neutrals_whose_search_was_refined_in_PBE0-D3(BJ)_in_dft": ["Ru(CO)3(CNMe)", "CO", "Ru(CO)3", "CNMe"]}, "checks_against_measurements": ["On 24 measured vertical ionisation energies of transition metals' compounds (d⁰ and d¹⁰ halides and oxides, metallocenes and two carbonyls), ωB97M-V is off by a mean of 0.22 eV (2.3%), which passes the limit of 5% that was set beforehand, as do its trends. It had no case like this one, so this counts as unchecked.", "On 23 measured adiabatic ionisation energies of transition metals' compounds (small oxides, carbonyls, Cp compounds and three monofluorides), ωB97M-V is off by a mean of 0.22 eV (2.9%), which passes the limit of 5% that was set beforehand, as do its trends. It had no case like this one, so this counts as unchecked.", "On 36 measured adiabatic electron affinities of transition metals' compounds (mostly oxides and carbonyls, with only two halides), ωB97M-V is off by a mean of 0.20 eV (9.8%), which passes the limit of 12% that was set beforehand, as do its trends. It had no case like this one, so this counts as unchecked.", "On 14 measured vertical detachment energies (two thirds of them of metal halides' closed-shell anions), ωB97M-V is off by a mean of 0.13 eV (2.7%), but that is too few to judge. It gave no value for 1 more. Its mean signed error is -2.0%, and its largest is 0.22 eV. Its differences between related molecules are 17% off, and 5 of the 5 that are clearly not zero have the right sign. The other methods' mean errors are PBE0-D3(BJ) 11.1% on 14, r²SCAN-D4 15.0% on 14, B2GP-PLYP-D3(BJ) 5.4% on 14, CCSD(T) 1.2% on 14.", "On 16 measured thresholds of dissociative ionisation (of halomethanes, three hydrides and three carbonyls), ωB97M-V is off by a mean of 0.25 eV (2.1%), which passes the limit of 3% that was set beforehand, as do its trends. It had no case like this one, so this counts as unchecked.", "Vertical affinities and the other thresholds have no check of their own."], "check_of_the_search": "120 of these molecules, of up to 25 atoms, were drawn at random and calculated again from other starts, with twice the search. Of 63 main-group ones, 59 kept their ionisation energies and adiabatic affinity within 0.05 eV (about 0.5% of an ionisation energy), and in 1 a value changed by over 0.2 eV or only one search found the ion. Of 57 with a transition metal, 54 kept their ionisation energies and adiabatic affinity within 0.05 eV (about 0.5% of an ionisation energy), and in none a value changed by over 0.2 eV or only one search found the ion.", "check_in_a_second_code": "Psi4 1.11 repeated ωB97M-V's single points for 56 small molecules drawn at random, from its own first guess and with no search for the electronic state. Of 99 adiabatic ionisation energies and affinities, 88 agree within 0.02 eV (about 0.2% of an ionisation energy, or 1% of an affinity), and 9 differ by over 0.1 eV. In 8 of those Psi4's total energies are the higher, as they would be if it stopped in a higher state. The median difference is 0.3 meV. ", "doubts": ["Some of these results are doubtful; see the notes after them."], "ionisation": {"vertical_ionisation_energy": {"eV": {"ωB97M-V": 7.37, "PBE0-D3(BJ)": 7.56, "r²SCAN-D4": 7.66, "B2GP-PLYP-D3(BJ)": 7.92}, "agreement": "They agree on its sign, and span 0.55 eV (7% of ωB97M-V's).", "of_which_eV": {"spin–orbit": -0.04}}, "adiabatic_ionisation_energy": {"eV": {"ωB97M-V": 6.34, "PBE0-D3(BJ)": 6.66, "r²SCAN-D4": 6.9, "B2GP-PLYP-D3(BJ)": 7.0}, "agreement": "They agree on its sign, and span 0.66 eV (10% of ωB97M-V's).", "of_which_eV": {"zero-point": 0.02, "spin–orbit": -0.01}}, "the_ion's_relaxation_from_the_neutral's_structure_in_ωB97M-V_eV": -1.08, "the_orbital_that_is_emptied_in_ωB97M-V": {"percent_on": {"Ru 4d": 64, "C 2p": 14, "O 2p": 11, "C 2s": 6}, "rms_radius_Å": 1.7, "without_that_electron_it_is_a": "doublet"}}, "attachment": {"vertical_electron_affinity": {"eV": {"ωB97M-V": 0.68, "PBE0-D3(BJ)": 0.83, "r²SCAN-D4": 0.93, "B2GP-PLYP-D3(BJ)": 0.77}, "agreement": "They agree on its sign, and span 0.25 eV (37% of ωB97M-V's).", "of_which_eV": {"spin–orbit": 0.0}}, "adiabatic_electron_affinity": {"eV": {"ωB97M-V": 1.1, "PBE0-D3(BJ)": 1.33, "r²SCAN-D4": 1.55, "B2GP-PLYP-D3(BJ)": 1.35}, "agreement": "They agree on its sign, and span 0.45 eV (41% of ωB97M-V's).", "of_which_eV": {"zero-point": 0.05, "spin–orbit": 0.0}}, "anion's_vertical_detachment_energy": {"eV": {"ωB97M-V": 1.95, "PBE0-D3(BJ)": 2.08, "r²SCAN-D4": 2.16, "B2GP-PLYP-D3(BJ)": 2.1}, "agreement": "They agree on its sign, and span 0.21 eV (11% of ωB97M-V's).", "of_which_eV": {"spin–orbit": 0.0}}, "the_ion's_relaxation_from_the_neutral's_structure_in_ωB97M-V_eV": -0.36, "the_extra_electron's_orbital_in_the_relaxed_anion_in_ωB97M-V": {"percent_on": {"C 2p": 48, "O 2p": 17, "Ru 4d": 15, "C 2s": 6, "beyond the free atoms' filled and partly filled shells": 8}, "rms_radius_Å": 2.2, "without_that_electron_it_is_a": "singlet"}}, "breaking": {"a_threshold_is": "The least energy that an electron has to bring, for two parts at rest in their lowest forms. An ion can appear later than that, since no barrier or rate of breaking is calculated, and attachment happens only at the molecule's resonances, which aren't calculated either. A negative threshold means that the step gives out energy. To break a bond into neutrals or an ion pair, an electron usually has to excite the molecule first, which can take several eV more than the energy given. Only the breaks that are listed were calculated, and another, such as one within a ligand or the loss of H2 or HX, may need less.", "breaks": [{"parts": [{"species": "Ru(CO)2(CNMe)", "name": "dicarbonyl(methyl isocyanide)ruthenium", "spins": {"Ru(CO)2(CNMe)": "singlet", "Ru(CO)2(CNMe)⁺": "doublet", "Ru(CO)2(CNMe)⁻": "doublet"}, "in_ωB97M-V_eV": {"adiabatic ionisation energy": 6.24, "adiabatic electron affinity": 0.98}}, {"species": "CO", "name": "carbon monoxide", "spins": {"CO": "singlet", "CO⁺": "doublet"}, "in_ωB97M-V_eV": {"adiabatic ionisation energy": 14.21}, "notes": ["No form of CO⁻ was found that holds its electron and lies less than 1 eV above CO, in ωB97X-D3(BJ) and without zero-point energy."]}], "thresholds": [{"bond dissociation energy at 0 K": "Ru(CO)3(CNMe) → Ru(CO)2(CNMe) + CO", "eV": {"ωB97M-V": 1.65, "PBE0-D3(BJ)": 1.91, "r²SCAN-D4": 2.03, "B2GP-PLYP-D3(BJ)": 1.87}, "agreement": "They agree on its sign, and span 0.38 eV (23% of ωB97M-V's).", "of_which_eV": {"zero-point": -0.09, "spin–orbit": 0.0}}, {"dissociative ionisation": "e⁻ + Ru(CO)3(CNMe) → Ru(CO)2(CNMe)⁺ + CO + 2 e⁻", "eV": {"ωB97M-V": 7.88, "PBE0-D3(BJ)": 8.38, "r²SCAN-D4": 8.66, "B2GP-PLYP-D3(BJ)": 8.73}, "agreement": "They agree on its sign, and span 0.85 eV (11% of ωB97M-V's).", "of_which_eV": {"zero-point": -0.07, "spin–orbit": -0.01}, "dissociation_energy_of_Ru(CO)3(CNMe)⁺_into_these_in_ωB97M-V_eV": 1.54}, {"dissociative ionisation": "e⁻ + Ru(CO)3(CNMe) → Ru(CO)2(CNMe) + CO⁺ + 2 e⁻", "eV": {"ωB97M-V": 15.86, "PBE0-D3(BJ)": 15.89, "r²SCAN-D4": 15.87, "B2GP-PLYP-D3(BJ)": 15.9}, "agreement": "They agree on its sign, and span 0.04 eV (0% of ωB97M-V's).", "of_which_eV": {"zero-point": -0.09, "spin–orbit": 0.0}, "dissociation_energy_of_Ru(CO)3(CNMe)⁺_into_these_in_ωB97M-V_eV": 9.52}, {"dissociative attachment": "e⁻ + Ru(CO)3(CNMe) → Ru(CO)2(CNMe)⁻ + CO", "eV": {"ωB97M-V": 0.66, "PBE0-D3(BJ)": 0.64, "r²SCAN-D4": 0.48, "B2GP-PLYP-D3(BJ)": 0.57}, "agreement": "They agree on its sign, and span 0.18 eV (27% of ωB97M-V's).", "of_which_eV": {"zero-point": -0.15, "spin–orbit": 0.0}, "dissociation_energy_of_Ru(CO)3(CNMe)⁻_into_these_in_ωB97M-V_eV": 1.76}, {"ion pair": "e⁻ + Ru(CO)3(CNMe) → Ru(CO)2(CNMe)⁻ + CO⁺ + e⁻", "eV": {"ωB97M-V": 14.88, "PBE0-D3(BJ)": 14.62, "r²SCAN-D4": 14.32, "B2GP-PLYP-D3(BJ)": 14.6}, "agreement": "They agree on its sign, and span 0.56 eV (4% of ωB97M-V's).", "of_which_eV": {"zero-point": -0.14, "spin–orbit": 0.0}}]}, {"parts": [{"species": "Ru(CO)3", "name": "tricarbonylruthenium", "spins": {"Ru(CO)3": "singlet", "Ru(CO)3⁺": "doublet", "Ru(CO)3⁻": "doublet"}, "in_ωB97M-V_eV": {"adiabatic ionisation energy": 7.16, "adiabatic electron affinity": 1.58}}, {"species": "CNMe", "name": "methyl isocyanide", "spins": {"CNMe": "singlet", "CNMe⁺": "doublet", "CNMe⁻": "doublet"}, "in_ωB97M-V_eV": {"adiabatic ionisation energy": 11.43, "adiabatic electron affinity, to CNMe⁻ (as loosely held pieces)": -0.23}, "notes": ["CNMe⁻ has 1 stretched or broken N–C bond (3.40 Å). Without the long bond, its pieces are CN (Hirshfeld charge -0.92) and CH3 (Hirshfeld charge -0.08).", "In the search's def2-SVP, the lowest form with the neutral's bonds is a doublet 0.9 eV higher, which may not be a minimum."]}], "thresholds": [{"bond dissociation energy at 0 K": "Ru(CO)3(CNMe) → Ru(CO)3 + CNMe", "eV": {"ωB97M-V": 1.88, "PBE0-D3(BJ)": 2.09, "r²SCAN-D4": 2.14, "B2GP-PLYP-D3(BJ)": 2.15}, "agreement": "They agree on its sign, and span 0.27 eV (14% of ωB97M-V's).", "of_which_eV": {"zero-point": -0.07, "spin–orbit": 0.0}}, {"dissociative ionisation": "e⁻ + Ru(CO)3(CNMe) → Ru(CO)3⁺ + CNMe + 2 e⁻", "eV": {"ωB97M-V": 9.03, "PBE0-D3(BJ)": 9.56, "r²SCAN-D4": 9.83, "B2GP-PLYP-D3(BJ)": 9.95}, "agreement": "They agree on its sign, and span 0.92 eV (10% of ωB97M-V's).", "of_which_eV": {"zero-point": -0.06, "spin–orbit": -0.01}, "dissociation_energy_of_Ru(CO)3(CNMe)⁺_into_these_in_ωB97M-V_eV": 2.69}, {"dissociative ionisation": "e⁻ + Ru(CO)3(CNMe) → Ru(CO)3 + CNMe⁺ + 2 e⁻", "eV": {"ωB97M-V": 13.31, "PBE0-D3(BJ)": 13.27, "r²SCAN-D4": 13.2, "B2GP-PLYP-D3(BJ)": 13.42}, "agreement": "They agree on its sign, and span 0.22 eV (2% of ωB97M-V's).", "of_which_eV": {"zero-point": -0.07, "spin–orbit": 0.0}, "dissociation_energy_of_Ru(CO)3(CNMe)⁺_into_these_in_ωB97M-V_eV": 6.97}, {"dissociative attachment": "e⁻ + Ru(CO)3(CNMe) → Ru(CO)3⁻ + CNMe", "eV": {"ωB97M-V": 0.3, "PBE0-D3(BJ)": 0.27, "r²SCAN-D4": 0.14, "B2GP-PLYP-D3(BJ)": 0.17}, "agreement": "They agree on its sign, and span 0.16 eV (53% of ωB97M-V's).", "of_which_eV": {"zero-point": -0.11, "spin–orbit": 0.0}, "dissociation_energy_of_Ru(CO)3(CNMe)⁻_into_these_in_ωB97M-V_eV": 1.39}, {"dissociative attachment": "e⁻ + Ru(CO)3(CNMe) → Ru(CO)3 + CNMe⁻ (as loosely held pieces)", "eV": {"ωB97M-V": 2.11, "PBE0-D3(BJ)": 2.4, "r²SCAN-D4": 2.23, "B2GP-PLYP-D3(BJ)": 2.33}, "agreement": "They agree on its sign, and span 0.29 eV (14% of ωB97M-V's).", "of_which_eV": {"zero-point": -0.32, "spin–orbit": 0.0}, "dissociation_energy_of_Ru(CO)3(CNMe)⁻_into_these_in_ωB97M-V_eV": 3.21}, {"ion pair": "e⁻ + Ru(CO)3(CNMe) → Ru(CO)3⁺ + CNMe⁻ (as loosely held pieces) + e⁻", "eV": {"ωB97M-V": 9.27, "PBE0-D3(BJ)": 9.87, "r²SCAN-D4": 9.92, "B2GP-PLYP-D3(BJ)": 10.13}, "agreement": "They agree on its sign, and span 0.86 eV (9% of ωB97M-V's).", "of_which_eV": {"zero-point": -0.32, "spin–orbit": -0.01}}]}], "notes": ["In ωB97M-V the lowest dissociative ionisation here is e⁻ + Ru(CO)3(CNMe) → Ru(CO)2(CNMe)⁺ + CO + 2 e⁻, at 7.88 eV. It's the lowest in the other methods too.", "In ωB97M-V the lowest dissociative attachment here is e⁻ + Ru(CO)3(CNMe) → Ru(CO)3⁻ + CNMe, at 0.30 eV. It's the lowest in the other methods too."]}, "structures": [{"species": "Ru(CO)3(CNMe)", "spin": "singlet", "in_ωB97X-D3(BJ)": {"parts": [{"part": "Ru", "count": 1, "Hirshfeld_charge_e": 0.12}, {"part": "CO", "count": 2, "distances_Å": {"Ru–C": 1.902}, "Hirshfeld_charge_e": -0.12}, {"part": "CO", "count": 1, "distances_Å": {"Ru–C": 1.917}, "Hirshfeld_charge_e": -0.05}, {"part": "CNMe", "count": 1, "distances_Å": {"Ru–C": 2.019}, "Hirshfeld_charge_e": 0.18}], "angles_degrees": {"C–Ru–C": [91, 135, 173]}, "zero_point_energy_eV": 1.983, "atoms_Å": "Ru 0.000 0.000 0.000; C -1.456 1.223 -0.015; O -2.212 2.075 -0.167; C 0.757 0.847 1.544; O 1.197 1.308 2.493; C 1.701 -0.079 -0.848; O 2.668 0.063 -1.452; C -0.843 -1.087 -1.478; N -1.334 -1.739 -2.301; C -1.937 -2.531 -3.315; H -1.226 -2.677 -4.139; H -2.217 -3.508 -2.897; H -2.837 -2.024 -3.691"}}, {"species": "Ru(CO)3(CNMe)⁺", "spin": "doublet", "⟨S²⟩_in_ωB97M-V": 0.75, "spins_relaxed": ["doublet", "quartet"], "starts_relaxed": {"by the learned potential": 29, "by DFT": 4}, "in_ωB97X-D3(BJ)": {"parts": [{"part": "Ru", "count": 1, "Hirshfeld_charge_e": 0.35, "Hirshfeld_spin": 0.98}, {"part": "CO", "count": 2, "distances_Å": {"Ru–C": 1.991}, "Hirshfeld_charge_e": 0.12, "Hirshfeld_spin": 0.01}, {"part": "CO", "count": 1, "distances_Å": {"Ru–C": 1.971}, "Hirshfeld_charge_e": 0.1, "Hirshfeld_spin": 0.0}, {"part": "CNMe", "count": 1, "distances_Å": {"Ru–C": 2.055}, "Hirshfeld_charge_e": 0.3, "Hirshfeld_spin": 0.01}], "angles_degrees": {"C–Ru–C": [89, 91, 179, 180]}, "zero_point_energy_eV": 2.003, "atoms_Å": "Ru 0.000 0.000 0.000; C -1.768 0.854 0.324; O -2.774 1.331 0.499; C 0.869 1.288 1.212; O 1.367 2.025 1.907; C 1.748 -0.886 -0.355; O 2.733 -1.394 -0.562; C -0.911 -1.344 -1.261; N -1.426 -2.096 -1.963; C -2.067 -3.031 -2.835; H -3.124 -3.118 -2.548; H -1.986 -2.665 -3.867; H -1.568 -4.005 -2.740"}}, {"species": "Ru(CO)3(CNMe)⁻", "spin": "doublet", "⟨S²⟩_in_ωB97M-V": 0.76, "starts_relaxed": {"by the learned potential": 26, "by DFT": 3}, "in_ωB97X-D3(BJ)": {"parts": [{"part": "Ru", "count": 1, "Hirshfeld_charge_e": 0.07, "Hirshfeld_spin": 0.29}, {"part": "CO", "count": 2, "distances_Å": {"Ru–C": 1.917}, "Hirshfeld_charge_e": -0.26, "Hirshfeld_spin": 0.24}, {"part": "CO", "count": 1, "distances_Å": {"Ru–C": 1.884}, "Hirshfeld_charge_e": -0.28, "Hirshfeld_spin": 0.11}, {"part": "CNMe", "count": 1, "distances_Å": {"Ru–C": 1.88}, "Hirshfeld_charge_e": -0.27, "Hirshfeld_spin": 0.1}], "angles_degrees": {"C–Ru–C": [95, 98, 122, 153]}, "zero_point_energy_eV": 1.932, "atoms_Å": "Ru 0.000 0.000 0.000; C 1.191 -1.360 -0.637; O 1.907 -2.177 -1.050; C 1.201 1.451 -0.051; O 1.870 2.388 -0.224; C -1.255 0.729 1.252; O -2.029 1.183 1.990; C -1.277 -0.272 -1.353; N -2.044 -0.317 -2.295; C -2.116 0.602 -3.411; H -1.955 0.059 -4.357; H -3.118 1.061 -3.456; H -1.361 1.405 -3.328"}}], "notes_on_the_results": {"doubts": ["ωB97M-V lies 0.60 eV outside the other functionals' range for e⁻ + Ru(CO)3(CNMe) → Ru(CO)3⁺ + CNMe⁻ (as loosely held pieces) + e⁻ (and over 0.3 eV for the adiabatic ionisation energy and 2 more thresholds), so the main value is unsure. In smaller compounds of transition metals where it did so, CCSD(T) usually lay towards the others.", "In B2GP-PLYP-D3(BJ), Ru(CO)3(CNMe)⁺ at the neutral's structure slid away from the electronic state that it started in."]}, "run_times": ["ωB97X-D3(BJ) relaxations of a neutral species, with its vibrations, and its single points in four functionals and with spin–orbit coupling, and its ions at that structure, its Hartree–Fock orbitals and its dipole in small fields, in PySCF, 3 runs (7 to 13 atoms): 839 to 1,754 s each on 8 vCPUs (AMD EPYC).", "search over the ions' shapes, conformers and spins, with the learned potential OrbMol-v2, 4 runs (6 to 13 atoms): 18 to 64 s each on 4 vCPUs (AMD EPYC, Intel Xeon).", "ωB97X-D3(BJ) relaxations of a cation, with its vibrations, and its single points in four functionals and with spin–orbit coupling, in PySCF, 3 runs (7 to 13 atoms): 746 to 1,133 s each on 8 vCPUs (AMD EPYC).", "ωB97X-D3(BJ) relaxations of an anion, with its vibrations, and its single points in four functionals and with spin–orbit coupling, in PySCF, 3 runs (7 to 13 atoms): 928 to 2,148 s each on 8 vCPUs (AMD EPYC, Intel Xeon).", "search over shapes, conformers and spins, with the learned potential OrbMol-v2 (11 atoms): 41 s on 4 vCPUs (AMD EPYC).", "ωB97X-D3(BJ) relaxations of a neutral species, with its vibrations, and its single points in four functionals and with spin–orbit coupling, and its ions at that structure, its Hartree–Fock orbitals and its dipole in small fields, in PySCF, 2 runs (2 to 6 atoms): 21 to 98 s each on 4 vCPUs (AMD EPYC).", "ωB97X-D3(BJ) relaxations of a cation, with its vibrations, and its single points in four functionals and with spin–orbit coupling, in PySCF, 2 runs (2 to 6 atoms): 26 to 166 s each on 4 vCPUs (AMD EPYC).", "ωB97X-D3(BJ) relaxations of an anion, in PySCF (2 atoms): 14 s on 4 vCPUs (AMD EPYC).", "ωB97X-D3(BJ) relaxations of an anion, with its vibrations, and its single points in four functionals and with spin–orbit coupling, in PySCF (6 atoms): 338 s on 4 vCPUs (AMD EPYC)."]}